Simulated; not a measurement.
{"material": "amorphous Si₇₆Y₂₄ oxide", "family": "silicate glasses and oxynitrides", "design": {"base": "Si", "second": "Y", "second_percent": 24, "third": null, "third_percent": 0, "fourth": null, "fourth_percent": 0, "nitrogen": 0}, "nominal_atomic_percent": {"O": 65.28, "Si": 26.39, "Y": 8.33}, "method": "One cell of this glass, which learned potentials quenched from the melt and DFT then relaxed. One cell's values scatter about the glass's. Springs kept the hot anions from pairing. So fast a quench leaves more disorder than a real glass has, and the composition may really crystallise or unmix. VASP then calculated the cells in r²SCAN+rVV10 at one k-point, without spin. A cell counts as relaxed if no force is over 0.15 eV/Å. A learned potential proposes how the ions follow a strain or a field, and directions in which it slides are pinned. That can leave one cell's modulus a fifth too high. The moduli are Voigt's averages, an upper bound. Neighbours are counted within 1.32 times the cation's usual distance to its three nearest anions, and their means are over the cations. The mean bond length averages each kind of bond's median. The formation energy is from the elements' crystals and molecules, whose runs had their own cutoff and k-meshes, with no correction. The electrons' responses are plain r²SCAN's. The spectrum is of independent electrons on a finer mesh, with the empty bands raised by HSE06's shift. Tauc's line is fitted where α is 30,000 to 200,000 per cm, and no gap is given where it ends well below the cells' lowest transitions. The index is at 633 nm, from ε∞ in a finite field, with that spectrum's dispersion.", "check_against_measurements": {"summary": "Against measurements on dense films and bulk glasses of oxides and oxynitrides, this method's mean error, and its root-mean-square error in a change, were: density 1% low and 5% (45 cases); Young's modulus 18% low and 21% (29 cases); index 1% high and 3% (34 cases); dielectric constant κ 3% low and 37% (76 cases); Tauc gap 13% low and 23% (31 cases, and 1 with no value). Over amorphous materials of all sorts, they were 1% high and 2% for 50 bond lengths, and 1% high and 13% for 53 coordination numbers. No formation energy or thermal conductivity was compared.", "properties": {"density": {"bar": "met", "least_change_taken_as_resolved": "12%"}, "Young's modulus": {"bar": "missed, with an error in a change of 21% (23% among films), against a bar of 11% and 64% for predicting no change", "least_change_taken_as_resolved": "26%"}, "refractive index": {"bar": "missed, with an error in a change of 4.1% among films, against a bar of 3.5% and 19% for predicting no change", "least_change_taken_as_resolved": "7%"}, "dielectric constant κ": {"bar": "missed, with an error in a change of 37% (45% among films), against a bar of 15% and 90% for predicting no change", "least_change_taken_as_resolved": "45%"}, "Tauc gap": {"bar": "missed, with an error in a change of 23%, against a bar of 9% and 39% for predicting no change", "least_change_taken_as_resolved": "26%"}, "mean bond length": {"bar": "missed, with an error in a change of 2.7% among films, against a bar of 2% and 22% for predicting no change", "least_change_taken_as_resolved": "4%"}, "mean coordination number": {"bar": "missed, with an error in a change of 13% (15% among films), against a bar of 10% and 69% for predicting no change", "least_change_taken_as_resolved": "17%"}}}, "atoms_in_the_cell": {"O": 64, "Si": 26, "Y": 8}, "density_g_per_cm3": 2.777, "youngs_modulus_gpa": 61.13, "mean_coordination": 4.5, "mean_bond_length_angstrom": 1.83, "formation_energy_ev_per_atom": -3.142, "bulk_modulus_gpa": 40.183, "shear_modulus_gpa": 24.521, "failures": [], "structure_from_the_learned_potential": {"cubic_cell_side_angstrom": 11.429, "positions_angstrom": {"O": [[10.849, 8.944, 2.739], [3.213, 9.322, 0.6], [9.586, 1.692, 8.253], [8.304, 8.136, 3.99], [0.25, 11.217, 4.948], [5.797, 4.948, 7.538], [5.819, 7.121, 3.258], [10.71, 5.421, 6.436], [4.62, 3.531, 9.411], [10.705, 2.334, 3.255], [8.918, 11.09, 6.658], [8.383, 2.263, 2.599], [9.562, 4.621, 3.239], [7.178, 8.923, 1.734], [9.917, 7.839, 7.585], [7.271, 1.722, 7.098], [4.222, 9.152, 7.451], [1.931, 9.225, 9.58], [10.065, 9.435, 0.177], [7.888, 10.659, 11.208], [8.448, 8.489, 9.721], [8.184, 3.941, 8.136], [11.424, 11.368, 7.473], [2.844, 7.18, 10.654], [3.476, 5.939, 4.198], [7.132, 0.233, 2.017], [0.886, 8.192, 0.51], [4.102, 10.715, 5.306], [2.245, 2.387, 8.575], [1.723, 5.303, 0.704], [11.295, 2.238, 6.175], [7.475, 1.938, 9.763], [0.514, 3.938, 9.608], [1.051, 6.923, 7.404], [3.685, 8.511, 3.85], [6.654, 4.963, 10.065], [0.892, 1.298, 10.52], [2.461, 3.948, 2.768], [3.6, 6.854, 1.776], [9.207, 3.603, 0.7], [3.995, 10.831, 2.644], [9.944, 6.254, 9.67], [5.451, 10.56, 0.453], [0.863, 10.937, 1.046], [1.782, 4.205, 5.387], [2.372, 3.149, 11.321], [3.229, 5.356, 8.013], [4.15, 0.419, 7.731], [9.662, 10.717, 9.288], [2.162, 1.087, 6.31], [7.428, 0.702, 4.689], [10.25, 6.946, 1.228], [6.044, 9.629, 3.926], [9.401, 11.235, 3.267], [10.934, 7.83, 5.286], [5.762, 3.165, 0.431], [4.372, 5.285, 11.341], [3.228, 0.474, 0.27], [1.487, 1.845, 1.715], [7.735, 6.534, 8.199], [0.711, 5.693, 3.71], [0.001, 3.824, 1.474], [4.033, 2.992, 6.945], [6.296, 10.725, 6.702]], "Si": [[4.436, 9.945, 3.94], [4.663, 10.554, 6.848], [7.102, 5.095, 8.504], [9.843, 3.343, 2.223], [3.191, 1.674, 7.407], [6.92, 10.352, 1.039], [9.039, 7.252, 8.841], [0.573, 0.8, 6.195], [8.095, 2.343, 8.376], [9.041, 9.794, 10.44], [3.946, 10.673, 1.014], [9.915, 0.148, 7.973], [6.877, 8.381, 3.272], [3.113, 6.089, 0.44], [2.155, 4.993, 4.0], [7.419, 0.359, 6.278], [1.505, 2.717, 10.011], [1.636, 0.772, 0.455], [1.646, 3.589, 1.381], [5.351, 4.179, 10.721], [2.129, 8.661, 11.045], [10.877, 8.471, 1.175], [4.408, 4.229, 7.955], [8.129, 0.787, 3.225], [4.166, 7.072, 3.262], [11.014, 7.016, 6.686]], "Y": [[9.905, 9.675, 4.798], [10.23, 6.718, 3.399], [7.536, 2.146, 0.413], [0.117, 0.38, 2.85], [1.205, 4.604, 7.516], [10.786, 5.195, 11.275], [2.886, 7.747, 8.32], [11.007, 3.857, 4.84]]}}, "structure_relaxed_by_dft": {"cubic_cell_side_angstrom": 11.381, "positions_angstrom": {"O": [[10.841, 8.911, 2.742], [3.125, 9.267, 0.656], [9.592, 1.716, 8.268], [8.272, 8.088, 3.989], [0.247, 11.129, 4.941], [5.805, 4.907, 7.486], [5.783, 7.085, 3.248], [10.657, 5.417, 6.392], [4.591, 3.523, 9.363], [10.672, 2.274, 3.222], [8.918, 11.063, 6.671], [8.354, 2.228, 2.574], [9.517, 4.573, 3.217], [7.168, 8.868, 1.717], [9.862, 7.853, 7.535], [7.307, 1.783, 7.034], [4.236, 9.109, 7.404], [1.948, 9.201, 9.525], [9.958, 9.408, 0.233], [7.833, 10.681, 11.169], [8.375, 8.51, 9.675], [8.217, 3.978, 8.127], [0.047, 11.319, 7.481], [2.839, 7.149, 10.613], [3.457, 5.904, 4.212], [7.052, 0.211, 2.038], [0.812, 8.111, 0.428], [4.12, 10.715, 5.291], [2.224, 2.394, 8.51], [1.708, 5.268, 0.694], [11.218, 2.192, 6.145], [7.41, 1.958, 9.688], [0.505, 3.949, 9.556], [1.042, 6.912, 7.392], [3.658, 8.493, 3.852], [6.621, 4.957, 10.025], [0.852, 1.306, 10.446], [2.471, 3.913, 2.75], [3.553, 6.83, 1.791], [9.172, 3.546, 0.661], [3.964, 10.808, 2.634], [9.905, 6.294, 9.637], [5.398, 10.45, 0.443], [0.833, 10.865, 0.99], [1.767, 4.142, 5.375], [2.368, 3.128, 11.253], [3.225, 5.346, 7.956], [4.135, 0.427, 7.725], [9.669, 10.705, 9.299], [2.169, 1.083, 6.249], [7.425, 0.678, 4.684], [10.159, 6.912, 1.256], [6.028, 9.594, 3.9], [9.357, 11.151, 3.226], [10.916, 7.816, 5.255], [5.747, 3.111, 0.421], [4.364, 5.248, 11.327], [3.2, 0.45, 0.221], [1.482, 1.814, 1.682], [7.682, 6.554, 8.167], [0.707, 5.633, 3.694], [11.379, 3.795, 1.462], [4.032, 2.983, 6.884], [6.302, 10.707, 6.723]], "Si": [[4.423, 9.925, 3.929], [4.668, 10.529, 6.835], [7.09, 5.098, 8.47], [9.805, 3.3, 2.193], [3.183, 1.676, 7.356], [6.868, 10.298, 1.039], [8.985, 7.278, 8.802], [0.585, 0.774, 6.171], [8.101, 2.377, 8.339], [8.985, 9.793, 10.418], [3.899, 10.614, 1.008], [9.922, 0.172, 7.978], [6.852, 8.332, 3.256], [3.101, 6.06, 0.447], [2.149, 4.938, 3.994], [7.423, 0.38, 6.279], [1.49, 2.719, 9.947], [1.61, 0.754, 0.411], [1.641, 3.558, 1.368], [5.333, 4.147, 10.68], [2.093, 8.619, 10.99], [10.805, 8.43, 1.184], [4.402, 4.215, 7.901], [8.089, 0.76, 3.209], [4.132, 7.045, 3.272], [10.967, 7.009, 6.658]], "Y": [[9.838, 9.628, 4.805], [10.18, 6.672, 3.415], [7.512, 2.078, 0.385], [0.133, 0.316, 2.835], [1.191, 4.599, 7.479], [10.733, 5.196, 11.227], [2.899, 7.717, 8.274], [10.932, 3.8, 4.815]]}}, "run_times": ["melt and quench on the learned potential PET-MAD-S 1.6 (with VASP's single points, to correct its pressure), 6 runs (98 atoms): 5,179 to 6,313 s each on 4 vCPUs (AMD EPYC).", "r²SCAN+rVV10 relaxation in VASP, 6 runs (98 atoms): 422 to 1,235 s each on 16 vCPUs (AMD EPYC, Intel Xeon).", "r²SCAN response to a field in VASP, 4 runs (98 atoms): 1,489 to 3,008 s each on 16 vCPUs (AMD EPYC).", "r²SCAN+rVV10 force constants in VASP, 4 runs (98 atoms): 457 to 788 s each on 16 vCPUs (AMD EPYC, Intel Xeon).", "r²SCAN+rVV10 elastic constants in VASP, 6 runs (98 atoms): 714 to 1,422 s each on 16 vCPUs (AMD EPYC, Intel Xeon).", "HSE06 levels in VASP, 4 runs (98 atoms): 164 to 326 s each on 16 vCPUs (AMD EPYC).", "r²SCAN optical spectrum in VASP, 4 runs (98 atoms): 398 to 741 s each on 16 vCPUs (AMD EPYC, Intel Xeon).", "r²SCAN response to a field in VASP (again, by damped steps, as the Born charges had missed their sum rule) (98 atoms): 3,013 s on 16 vCPUs (AMD EPYC)."]}